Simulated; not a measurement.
{"formula": "CaRuAl4Si2", "space_group": "P4/mmm", "property": "plasma frequency and Fermi velocity", "method": {"name": "r²SCAN", "program": "The DFT code and BoltzTraP2 26.3.1", "known_error": "In our tests on 28 metals, its plasma frequencies missed the measured ones by 13% in the median and were mostly too high, most of all in the magnets Fe and FeSn, at 1.7 and 2.6 times the measured."}, "notes": ["BoltzTraP2 interpolated the bands from 354 irreducible k-points. The sums over the Fermi surface are at 300 K, without spin–orbit coupling. The plasma frequency is Drude's, unscreened. All electrons are taken to have one mean free path λ, which isn't calculated. Correlations that make electrons heavier are left out."], "structure": {"cell": {"a": 4.101, "c": 8.465}, "sites": [["Ca", "1a", 0, 0, 0], ["Ru", "1b", 0, 0, 0.5], ["Al", "4i", 0, 0.5, 0.3315], ["Si", "2h", 0.5, 0.5, 0.1395]], "relaxed_in": "r²SCAN", "starting_structure": "a calculated one, made by putting other elements into a structure from the Materials Project or the Crystallography Open Database and relaxing it with the learned potential PET-OMat"}, "values": {"plasma_frequency_eV": 3.87, "rms_fermi_velocity_1e5_m_per_s": 6.27, "resistivity_times_mean_free_path_1e-16_ohm_m2": 21.7, "lowest_plasma_frequency_eV": 3.84, "highest_plasma_frequency_eV": 3.88, "resistivity_times_mean_free_path_along_best_axis_1e-16_ohm_m2": 21.6, "resistivity_times_mean_free_path_along_worst_axis_1e-16_ohm_m2": 21.7}, "ground_state": {"method": "r²SCAN", "program": "dft", "energy_above_hull_meV_per_atom": 59, "magnetic_order": "none"}, "notes_on_the_results": {"notes": ["The plasma frequency is 3.88 eV in the ab plane and 3.84 along c, with a root mean square of 3.87. On their own k-mesh, these sums have 0.26 states per eV and atom at the Fermi level.", "The resistivity times λ is 21.7 × 10⁻¹⁶ Ω m² in the ab plane and 21.6 along c, with a harmonic mean of 21.7."]}, "run_times": {"this_property": ["r²SCAN single point with band energies, 2 runs (8 atoms, 294 k-points): 11 s (bands at 65 k-points) and 12 s (bands at 147 k-points) on 4 vCPUs (AMD EPYC).", "r²SCAN single point with band energies, 3 runs (8 atoms, 294 k-points): from 7 s to 8 s (both of those: bands at 320 k-points) on 16 vCPUs (AMD EPYC), summing to 22 s.", "BoltzTraP2, band interpolation and Boltzmann transport, 3 runs (8 atoms, 3 bands): from 6 s (65 irreducible k-points) to 6 s (354 irreducible k-points) on 4 vCPUs (AMD EPYC), summing to 18 s.", "Together these used 8.6 vCPU-minutes."]}}